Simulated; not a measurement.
{"formula": "SrAg2SiS4", "space_group": "I222", "property": "doping limits", "method": {"name": "r²SCAN supercells of the charged native defects, at one k-point, corrected for their size, and set against HSE06's band edges", "program": "VASP 6.6.1, with our DFT code for the band edges and the permittivity, and pydefect 0.10.1 for the correction", "known_error": "Where two crystals' limits differed by 0.75 eV or more, the one with the lower value had reached the higher measured carrier density in 26 of 26 p-type pairs, mostly against three oxides, and 36 of 47 n-type ones, and in wide gaps the limits can be too hopeful by 0.7 eV or more."}, "notes": ["The limits are from vacancies of Ag, Sr, Si and S; the vacancy of a whole SiS₄ ion; interstitial Ag, Sr, Si and S; the antisites S on Ag, S on Sr, S on Si, Ag on S, Sr on S, Sr on Ag, Si on Ag, Si on Sr, Ag on Sr and Si on S. Net charges are in brackets, with any spin. With its electrons paired, each is taken at its usual charges, or, if it has none, at growing charges of both signs, up to one that is too great for it, and beyond 4 only as far as its ions' full charges lead. Unpaired electrons are tried where one of those states has a level for them. A listed state needn't be the defect's stable one anywhere in the gap, and at a high charge may include carriers that the host traps beside it. No molecular ion was calculated as an interstitial. The supercell has 48 atoms, and its images lie 10.2 Å apart. There, at one mean-value k-point, away from Γ, VASP relaxed 70 defect structures with PBEsol, and then, with r²SCAN, each defect's best at each charge that it held. A relaxation stops, often at its first step in the second functional, once it is predicted to gain under 4 meV more in the first or 8 meV in the second, and that gain is counted. One that runs out of steps may have up to 50 meV left. The size correction (after Kumagai and Oba) uses a static permittivity of 10.4 to 14.7 by axis.", "A limit is the Fermi level at which the first of these native defects costs nothing, and says nothing of whether a dopant dissolves or is shallow.", "The remaining notes are on the crystal's structure and ground state.", "r²SCAN puts Cu's and Ag's filled d levels too high, so such a compound's gap is typically 0.6 to 1.1 eV too narrow, and can close."], "values": {"host_band_gap_eV": 1.71, "p_type_limit_above_valence_band_eV": -1.13, "n_type_limit_below_conduction_band_eV": 1.45, "growth_for_these_limits": "the best for each doping"}, "structure": {"cell": {"a": 6.747, "b": 6.841, "c": 7.626}, "sites": [["Ag", "4i", 0, 0, 0.2966], ["Sr", "2b", 0.5, 0, 0], ["Si", "2d", 0, 0.5, 0], ["S", "8k", 0.1827, 0.3164, 0.8422]], "relaxed_in": "r²SCAN", "starting_structure": "a calculated one, made by putting other elements into a structure from the Materials Project or the Crystallography Open Database and relaxing it with the learned potential PET-OMat"}, "ground_state": {"method": "r²SCAN", "program": "our DFT code", "energy_above_hull_meV_per_atom": 0, "magnetic_order": "none"}, "notes_on_the_results": {"notes": ["Aligned by the mean electrostatic potential, HSE06's valence-band top lies 0.43 eV below r²SCAN's, and its conduction-band bottom 0.15 eV above r²SCAN's, whose gap is 1.13 eV with the supercell's settings. The chemical potentials are bounded by the crystal's competing phases, calculated in our DFT code with r²SCAN at 0 K. Any lower form of its own formula is ignored.", "p-type limit: −1.13 eV, counted from the valence-band top into the gap, and so inside the band. Only with the Fermi level there would interstitial Ag (+) cost nothing. This is in the growth that favours p-type doping most, with chemical potentials, counted from the elements at 0 K, of −0.33 eV for Ag, −5.21 eV for Sr, −2.31 eV for Si and 0.00 eV for S, in equilibrium with elemental S, solid Sr₂SiS₄ from the Materials Project and solid SrSi₂S₅ from our own calculations. The limit depends on how stable solid SrSi₂S₅ really is, for which only a predicted structure was used.", "In that growth, with the Fermi level at the valence-band top, the formation energies, in the order in which the donors would pin it, are 1.13 eV for interstitial Ag (+), 2.61 eV for interstitial Sr (2+), 1.52 eV for Sr on Ag (+), 6.61 eV for the SiS₄ vacancy (4+), 6.71 eV for the SiS₄ vacancy (3+, spin 1/2), 4.71 eV for interstitial Si (2+), 2.94 eV for Ag on S (+), 3.35 eV for Si on Ag (+) and 4.94 eV for interstitial Si (+, spin 1/2). For Sr on S (2+) and Sr on S (4+) there is only a rough estimate from PBEsol, by which each would pin the Fermi level later. Interstitial Ag (+) has 4 S at 2.55 to 3.06 Å and 2 Ag at 2.80 Å.", "n-type limit: 1.45 eV, counted from the conduction-band bottom into the gap. With the Fermi level there, the Ag vacancy (−) costs nothing. This is in the growth that favours n-type doping most, with chemical potentials, counted from the elements at 0 K, of 0.00 eV for Ag, −4.56 eV for Sr, −2.00 eV for Si and −0.41 eV for S, in equilibrium with elemental Ag, solid Ag₈SiS₆ from the Materials Project and solid Sr₂SiS₄ from the Materials Project.", "In that growth, with the Fermi level at the conduction-band bottom, the formation energies, in the order in which the acceptors would pin it, are −1.45 eV for the Ag vacancy (−), −2.46 eV for the Sr vacancy (2−), −0.92 eV for Ag on Sr (−), −1.46 eV for the Si vacancy (4−), −0.49 eV for S on Sr (2−), −0.46 eV for Ag on Sr (2−, spin 1/2), −0.27 eV for the Si vacancy (3−, spin 1/2), 0.57 eV for interstitial S (2−), 2.33 eV for the S vacancy (3−, spin 1/2), 2.41 eV for Ag on S (3−), 1.72 eV for the S vacancy (2−), 1.14 eV for interstitial S (−, spin 1/2), 2.36 eV for Ag on S (2−, spin 1/2), 3.10 eV for Si on S (2−), 1.78 eV for the S vacancy (−, spin 1/2), 2.55 eV for Ag on S (−) and 3.69 eV for Si on S (−, spin 1/2). Where a defect costs more at a greater charge, by these energies it never takes that charge with the Fermi level in the gap. For S on Sr (4−), Sr on S (2−) and Sr on S (4−) there is only a rough estimate from PBEsol, by which each would pin the Fermi level later. Around the Ag vacancy (−), its 4 nearest S (at first 2.51 to 2.71 Å away) move about 0.05 Å inwards.", "The S vacancy (2+), the S vacancy (+), interstitial Si (4+), interstitial Si (3+), S on Ag (3+), S on Ag (+), S on Ag (2+), S on Sr (2+), S on Sr (+), S on Si (2+), S on Si (+), Ag on S (3+), Ag on S (2+), Si on Ag (3+), Si on Ag (2+), Si on Sr (2+) and Si on Sr (+) are left out, since each doesn't hold that charge here, and takes electrons from the valence band or from distant atoms. Whether a defect holds a charge was tested only in PBEsol or r²SCAN, so a state that is left out might be held with the Fermi level between r²SCAN's band edge and HSE06's. The p-type limit lies beyond r²SCAN's own band edge, so such a state could pin the Fermi level sooner. A hole or an electron in a wide orbital that is made of a band's own states is taken to move with that band's edge from r²SCAN to HSE06. The formation energies above include that change, which is 0.43 eV for the Si vacancy (3−, spin 1/2). Far inside a band, a charge state that wasn't calculated can form first. So may one that the defect doesn't hold at the band's edge. Such a limit can therefore be too hopeful, by up to about 1 eV."]}, "run_times": {"this_property": ["Our DFT code, r²SCAN single point (8 atoms, 4×4×4 k-mesh): 5 s on 4 vCPUs (AMD EPYC).", "Our DFT code, HSE06 single point (8 atoms, 96 k-points): 4.3 min on 16 vCPUs (AMD EPYC).", "Our DFT code, r²SCAN single point with band energies (8 atoms, 108 k-points, bands at 4 k-points): 11 s on 4 vCPUs (AMD EPYC).", "Our DFT code, r²SCAN DFPT Γ-point phonons, permittivity and Born charges with their ground state (8 atoms, 96 k-points, further k-points of its own for the field's response): 96 s on 4 vCPUs (Intel Xeon Platinum 8488C).", "pydefect, finite-size charge corrections, 96 runs: 2 to 3 s each on 4 vCPUs, summing to 4.0 min.", "Its runs, timed or not, include those on the perfect crystal, and any on an element, but not those behind its hull of competing phases."]}}